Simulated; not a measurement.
{"formula": "SrMg2Bi2", "space_group": "P-3m1", "property": "point defect", "of": {"defect": "La on Sr's site"}, "method": {"name": "r²SCAN+rVV10 supercell at one k-point, searched from several starting structures in PBEsol, corrected for its size, and set against HSE06's band edges", "program": "VASP 6.6.1, with our DFT code for the band edges and the permittivity, and pydefect 0.10.1 for the correction"}, "notes": ["Charges from +1 to −1 were calculated, in a supercell of 50 atoms whose images lie 11.5 Å apart. There, at one mean-value k-point, away from Γ, VASP relaxed ten defect structures with PBEsol, and then, with r²SCAN+rVV10, the best at each charge that the defect held. A relaxation stops, often at its first step in the second functional, once it is predicted to gain under 4 meV more in the first or 8 meV in the second, and that gain is counted. One that runs out of steps may have up to 50 meV left. The size correction (after Kumagai and Oba) uses a static permittivity of 15.0 to 16.3 by axis.", "Only the nearest neighbours are listed, so longer bonds may be left out.", "The remaining notes are on the crystal's structure and ground state.", "The ground state's two gaps alone don't show whether spin–orbit coupling has inverted the bands.", "Without spin–orbit coupling, the gap in r²SCAN+rVV10 of a compound of Pb, Bi or Po can be far wider than the real one, as it is in PbTe and Bi₂Te₃.", "With spin–orbit coupling a gap in r²SCAN+rVV10 is usually too narrow, unless the bands are inverted, so it needn't be nearer the real one than the gap without."], "caution": "Some of these results are doubtful; see the notes after them.", "values": {"host_band_gap_eV": 1.13, "stable_charges": [1, 0], "transition_levels": [{"charges": "+1/0", "above_valence_band_eV": 1.12, "below_conduction_band_eV": 0.0, "kind": "shallow donor"}], "formation_energy_with_fermi_level_at_valence_band_top_eV": {"+1": -0.76, "0": 0.36}, "formation_energy_with_fermi_level_in_mid_gap_eV": -0.2, "growth_for_these_energies": {"favours_the_defect": "most", "chemical_potentials_from_elements_at_0_K_eV": {"La": -1.8, "Sr": -2.15}, "in_equilibrium_with": ["elemental Mg", "solid LaBi from the Materials Project", "solid LaMg₃Bi₃ (structure by analogy)"]}}, "structure": {"cell": {"a": 4.798, "c": 7.936}, "sites": [["Sr", "1a", 0, 0, 0], ["Mg", "2d", "1/3", "2/3", 0.3742], ["Bi", "2d", "1/3", "2/3", 0.7467]], "relaxed_in": "r²SCAN+rVV10", "starting_structure": "a calculated one from the Materials Project"}, "ground_state": {"method": "r²SCAN+rVV10", "program": "our DFT code", "energy_above_hull_meV_per_atom": 0, "magnetic_order": "none"}, "notes_on_the_results": {"notes": ["Aligned by the mean electrostatic potential, HSE06's valence-band top lies 0.15 eV below r²SCAN+rVV10's, and its conduction-band bottom 0.12 eV below r²SCAN+rVV10's, whose gap is 1.10 eV with the supercell's settings. These values leave out spin–orbit coupling, which narrows the ground state's gap by 0.57 eV. Unless it is said below, a deep level stays put while those edges move, so its depth changes by that edge's shift.", "The level (+1/0) is shallow: no deeper state of its electron was found by a search that began in PBEsol, and a hydrogen-like model with a calculated band mass of 0.089 free-electron masses binds it by under 0.01 eV.", "At a charge of +1, it has 6 Bi at 3.36 Å and 6 Mg at 4.07 Å, where Sr had 6 Bi at 3.42 Å and 6 Mg at 4.06 Å.", "Where La has a partly filled d or f shell, its levels are less sure, since r²SCAN misplaces such a shell. At a charge of −1 the extra electrons spread widely from each of the search's usual starting structures that settled in PBEsol, whose conduction band lies too low. So four distorted starting structures were relaxed again at a k-point where that band lies 0.35 eV higher. None gave a settled structure with those electrons localised in the gap. A DX centre isn't ruled out.", "With the Fermi level less than 0.76 eV above the valence-band top its energy is below zero, so it would form until it had pushed the Fermi level back."], "on_the_method": {"known_error": "Twenty donors' levels were 0.15 eV from measured ones on average, but the seven deeper than 0.1 eV were 0.4 off and the worst 1.4; formation energies were 0.5 eV off for Schottky and Frenkel pairs, nearly all in halides, and a like calculation of neutral oxygen vacancies was 0.8 eV off."}}, "run_times": {"this_property": ["Our DFT code, r²SCAN single point, 2 runs (5 atoms): 4 s (75 k-points) and 8 s (288 k-points) on 4 vCPUs (AMD EPYC).", "Our DFT code, r²SCAN single point with band energies, 2 runs (5 atoms, 75 k-points): 6 s (bands at 19 k-points) and 8 s (bands at 68 k-points) on 4 vCPUs (AMD EPYC).", "Our DFT code, HSE06 single point with band energies (5 atoms, 144 k-points, bands at 1 k-point): 36 s on 16 vCPUs (AMD EPYC).", "Our DFT code, r²SCAN single point with band energies (5 atoms, 144 k-points, bands at 4 k-points): 7 s on 4 vCPUs (AMD EPYC).", "Our DFT code, r²SCAN DFPT Γ-point phonons, permittivity and Born charges with their ground state (5 atoms, 196 k-points, 847-point k-mesh for the density and further k-points of its own for the field's response): 48 s on 16 vCPUs (AMD EPYC).", "pydefect, finite-size charge corrections, 9 runs: 2 to 3 s each on 4 vCPUs (AMD EPYC), summing to 19 s.", "Its runs, timed or not, include those on the perfect crystal, and any on an element, but not those behind its hull of competing phases."]}}